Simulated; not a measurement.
{"formula": "Mn3TiO6", "space_group": "P1", "property": "band gap", "method": {"name": "HSE06, without phonons or spin–orbit coupling", "program": "dft", "known_error": "In our tests on 44 magnetic insulators of 3d metals, HSE06 missed the measured gap, mostly an edge of absorption, by 0.7 eV on average, and was usually too wide."}, "notes": ["The least direct gap is taken within one spin.", "HSE06's band edges were sought on its k-mesh, at points where the ground state's bands lie at or near their edges, and where its own levels pointed to a narrower gap. So a place that symmetry doesn't fix is usually taken from those bands, and is only rough.", "HSE06 can hold up moments and open a false gap in a compound that is really a metal, as many with one d electron or a mixed valence are.", "Coordinates of k are in the reciprocal axes of the conventional cell.", "The remaining notes are on the crystal's structure and ground state.", "r²SCAN+U can choose the wrong magnetic order, or give one to a crystal that really has none.", "With a U, an order of the d orbitals can distort a crystal far more than it really does."], "structure": {"cell": {"a": 6.001, "b": 6.006, "c": 6.075, "alpha": 93.05, "beta": 91.7, "gamma": 91.95}, "sites": [["Mn", "1a", 0, 0, 0], ["Mn", "1a", 0.1125, 0.1483, 0.5004], ["Mn", "1a", 0.2653, 0.6188, 0.8072], ["Mn", "1a", 0.4765, 0.3258, 0.1616], ["Mn", "1a", 0.5952, 0.8406, 0.2829], ["Mn", "1a", 0.7535, 0.5136, 0.6513], ["Ti", "1a", 0.0364, 0.5776, 0.2371], ["Ti", "1a", 0.5455, 0.0715, 0.7313], ["O", "1a", 0.1025, 0.2783, 0.1261], ["O", "1a", 0.144, 0.5069, 0.5248], ["O", "1a", 0.2282, 0.9957, 0.775], ["O", "1a", 0.3358, 0.6624, 0.117], ["O", "1a", 0.4132, 0.1157, 0.4198], ["O", "1a", 0.4971, 0.3969, 0.8115], ["O", "1a", 0.5959, 0.7785, 0.628], ["O", "1a", 0.6526, 0.0451, 0.0196], ["O", "1a", 0.739, 0.5097, 0.3112], ["O", "1a", 0.8365, 0.2064, 0.6467], ["O", "1a", 0.9594, 0.6761, 0.9139], ["O", "1a", 0.9754, 0.8925, 0.3035]], "relaxed_in": "r²SCAN+U (U = 1.7 eV on Mn and 1.4 eV on Ti)", "starting_structure": "a calculated one from the Alexandria database"}, "values": {"band_gap_eV": 1.4, "gap_type": "indirect", "valence_top_at": "near k = (−0.14, 0.18, 0.05)", "conduction_bottom_at": "zone-boundary point k = (0.5, −0.5, 0)", "least_direct_gap_eV": 1.58, "least_direct_gap_at": "near k = (0.19, 0.42, 0.29)", "sizes_of_the_largest_moments_within_atomic_spheres_μB": {"Mn": 4.11}}, "ground_state": {"method": "r²SCAN+U", "program": "dft", "energy_above_hull_meV_per_atom": 74, "band_gap_eV": 0.36, "magnetic_order": "ferromagnetic"}, "notes_on_the_results": {"notes": ["Both edges belong to the majority spin.", "The remaining notes are on the crystal's structure and ground state.", "The crystal's relaxation began in space group R-3 with 20 atoms in the primitive cell, and didn't keep that symmetry.", "The gap depends on the magnetic order: on the k-points of the final runs in r²SCAN+U, an order with opposed spins at +7.5 meV per Mn has a gap about 0.3 eV wider than the given order's."]}, "run_times": {"this_property": ["HSE06 single point with band energies (20 atoms, 36 k-points, bands at 9 k-points, spin-polarised): 1.8 min on 16 vCPUs (AMD EPYC)."]}}